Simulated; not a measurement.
{"formula": "Sr2Rh4AuSb3", "space_group": "P-4m2", "property": "orbital make-up of the electronic states", "method": {"name": "r²SCAN, with Löwdin's projections of the states", "program": "our DFT code", "known_error": "In our tests on 61 crystals, our DFT code and VASP agreed within 0.05 eV on a centre and 1 point on a share nine times in ten, but another choice of orbitals often changes a share by 10 to 60% of itself, and typically moves a centre by 0.1 eV, or by 0.3 for an early metal's d and 0.7 for a metal's p."}, "notes": ["Our DFT code projects the states on free atoms' orbitals, made orthogonal by Löwdin's method, and our own script averages over energy, so counts and shares are approximate.", "A shell's centre is the mean energy of the middle 80% of its filled states, over all its element's atoms, and its marks are the means around their 10% and 90% points. Its count includes its share of the bonds, so a formally empty shell has one too.", "Energies are from the Fermi level, and states are counted down to −12 eV, or −17 for Sb 5s and Sb 5p. A shell may have gaps between its marks, so its centre is a mean and needn't be a level. Weight in a distant band can pull a mark far out, and the centre too.", "Densities of states are of both spins, and are converged to about 5%, except beside narrow peaks and in dips. Those at the Fermi level are averaged over about 0.1 eV, so beside a steep edge they take in its tail.", "The rest of the states lies in shells that aren't named, such as most elements' outer s, or in no orbital, as between the atoms. Most metals' empty p shells aren't projected on, so their neighbours' counts and shares take in part of that weight.", "The empty d shell of Sr is projected on for the shares, and not for the counts.", "The d shell of Sr is wide enough to take in part of the neighbours' states, so its weight at the Fermi level can be too high.", "These states are calculated without spin–orbit coupling, which would split Au 5d and Sb 5p."], "caution": "The crystal's structure or ground state is in some doubt; see the notes after the results.", "values": {"filled_shells": {"Rh 4d": {"electrons_per_atom": 8.6, "centre_eV": -2.41, "lower_mark_eV": -4.6, "upper_mark_eV": -0.9}, "Au 5d": {"electrons_per_atom": 9.7, "centre_eV": -4.52, "lower_mark_eV": -5.4, "upper_mark_eV": -1.9}, "Sb 5s": {"electrons_per_atom": 1.6, "centre_eV": -10.17, "lower_mark_eV": -10.7, "upper_mark_eV": -6.0}, "Sb 5p": {"electrons_per_atom": 3.6, "centre_eV": -3.72, "lower_mark_eV": -5.4, "upper_mark_eV": -0.8}}, "states_at_the_fermi_level_per_eV_per_atom": 0.66, "mean_states_per_eV_per_atom_in_ranges_from_the_fermi_level": {"−1.5 to 0 eV": 0.76, "−0.3 to 0 eV": 0.7, "0 to 0.3 eV": 0.66, "0 to 1.5 eV": 0.48}, "shares_at_the_fermi_level_percent": {"Rh 4d": 50, "Sb 5p": 25, "Sr 4d": 13, "Au 5d": 3, "Sb 5s": 2, "the rest": 8}, "states_at_the_fermi_level_per_eV_per_atom_of_its_element": {"Sr 4d": 0.42, "Rh 4d": 0.81, "Au 5d": 0.23, "Sb 5s": 0.038, "Sb 5p": 0.54}}, "structure": {"cell": {"a": 4.521, "c": 10.606}, "sites": [["Sr", "2g", 0, 0.5, 0.2563], ["Rh", "1a", 0, 0, 0], ["Rh", "1b", 0.5, 0.5, 0], ["Rh", "2g", 0, 0.5, 0.6303], ["Au", "1c", 0.5, 0.5, 0.5], ["Sb", "1d", 0, 0, 0.5], ["Sb", "2g", 0, 0.5, 0.8712]], "relaxed_in": "r²SCAN", "starting_structure": "a calculated one from the Alexandria database"}, "ground_state": {"method": "r²SCAN", "program": "our DFT code", "energy_above_hull_meV_per_atom": 31, "magnetic_order": "antiferromagnetic", "kind_of_order_is_decided_in_this_method": false}, "notes_on_the_results": {"notes": ["Within 1.5 eV of the Fermi level the density of states, per eV and atom and averaged over about 0.1 eV, is highest (1.33) at −1.40 eV. It stays above half of that from −2.88 to −0.83 eV, which reaches beyond those 1.5 eV. Within 1.5 eV of the Fermi level it is lowest (0.34) at +1.20 eV.", "The remaining notes are on the crystal's structure and ground state.", "The magnetic order is undecided, since the lowest states are too close to rank with confidence. DFT often gives a metal weak moments that the real one lacks, so this one's may not be real."]}, "run_times": {"this_property": ["Our DFT code, r²SCAN single point with density of states, 2 runs (20 atoms, 192 k-points, 900-point k-mesh for the density of states, spin-polarised): 2.9 to 3.3 min each on 16 vCPUs (AMD EPYC).", "Of these, the runs added for the analysis of the shells (methods run: r²SCAN) used 53 vCPU-minutes.", "Of these, the runs added for the analysis of the Fermi level (methods run: r²SCAN) used 46 vCPU-minutes.", "A calculation may also rest on runs that weren't added for it."]}}